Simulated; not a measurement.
{"formula": "TbN", "space_group": "Fm-3m", "property": "relaxed structure and ground state", "method": {"name": "r²SCAN", "program": "our DFT code", "in_general": "The crystal is relaxed with density functional theory in our DFT code, a plane-wave PAW code, using r²SCAN, a meta-GGA functional, with spin. DFT starts from a learned potential's guess (PET-MAD or PET-OMat) where that lies near the starting structure, and from the starting structure too where the guess goes far. A few collinear magnetic orders are tried wherever a moment survives, and the relaxation keeps the starting symmetry unless such an order lowers it. All this is at 0 K, for perfectly ordered crystals, without zero-point energy, spin–orbit coupling, a Hubbard U or long-range dispersion forces.", "caveats": ["Holding 4f in the core leaves false steps in formation energy. Beyond La's own error against measurement, our sesquioxides in plain r²SCAN are bound too weakly by 0.4 eV for each Pr, 0.25 for Nd and 0.1 for Sm, and too strongly by up to 0.1 for Tb to Er and 0.2 for Tm.", "The steps are smaller in alloys. The energy above competing phases mostly cancels these steps. A frozen 4f shell overstates the lanthanides' contraction. In our r²SCAN tests against measured cells, insulators' volumes were typically 2% too large with Pr or Nd and 1 to 2% too small with Dy to Tm, against 0.5% too large with Y, La or Lu.", "Our PAW files hold the 4f electrons of Tb in the core, as those of a trivalent ion, so its 4f moments and levels are left out unless a method treats that shell by name."]}, "notes": ["Tb is calculated as trivalent, with its 4f electrons held in the core, so their moment and levels are left out. Its PAW file is pslibrary's, regenerated by Quantum ESPRESSO 7.5's atomic code with an added f projector that was set by agreement with VASP.", "Holding 4f in the core leaves false steps in formation energy. Beyond La's own error against measurement, our sesquioxides in plain r²SCAN are bound too weakly by 0.4 eV for each Pr, 0.25 for Nd and 0.1 for Sm, and too strongly by up to 0.1 for Tb to Er and 0.2 for Tm. Gd's and Lu's, with 4f in the valence, are 0.15 and 0.2 too weak on that scale. The steps are smaller in alloys. The energy above competing phases mostly cancels these steps. A frozen 4f shell overstates the lanthanides' contraction. In our r²SCAN tests against measured cells, insulators' volumes were typically 2% too large with Pr or Nd and 1 to 2% too small with Dy to Tm, against 0.5% too large with Y, La or Lu."], "structure": {"cell": {"a": 4.926}, "sites": [["Tb", "4a", 0, 0, 0], ["N", "4b", 0.5, 0.5, 0.5]], "relaxed_in": "r²SCAN", "starting_structure": "a measured one from the Crystallography Open Database", "before_relaxation": {"space_group": "Fm-3m", "cell": {"a": 4.933}, "sites": [["Tb", "4a", 0, 0, 0], ["N", "4b", 0.5, 0.5, 0.5]]}}, "values": {"volume_Å3_per_atom": 14.94, "density_g_per_cm3": 9.61, "band_gap_eV": 0.31, "least_direct_gap_eV": 0.63, "magnetic_order_without_4f_moments": "none"}, "measured": ["Measured at an unlisted temperature: a = 4.933 Å (Wyckoff, Crystal Structures, volume 1, 1963; COD 9008735). The relaxed volume is 0.4% smaller."], "notes_on_the_results": {"notes": ["Relaxed TbN: space group Fm-3m, 2 atoms in the primitive cell, 14.94 Å³ per atom, 9.61 g/cm³", "Neighbours: Tb has 6 N at 2.46 Å and 12 Tb at 3.48 Å [TbN₆ octahedron]. N has 6 Tb at 2.46 Å.", "Formation energy: −1.939 eV per atom, from hcp Tb (space group P6_3/mmc; taken without spin, though weak 5d moments would lower it by about 20 meV per atom) and N₂ molecules.", "Magnetism: no moments survive from a start with parallel spins. Tb's 4f moment is left out, since its 4f electrons are held in the core.", "Band gap (r²SCAN): 0.31 eV, indirect, from Γ to X. The least direct gap is 0.63 eV, at X."]}, "run_times": {"this_calculation": ["Our DFT code, r²SCAN single point, 5 runs (2 atoms): from 3 s (14×14×14 k-mesh) to 5 s (7×7×7 k-mesh, spin-polarised, light settings) on 4 vCPUs (AMD EPYC), summing to 21 s.", "Our DFT code, r²SCAN relaxation (2 atoms, 9×9×9 k-mesh, 5 steps): 6 s on 4 vCPUs (AMD EPYC).", "Our DFT code, r²SCAN single point with band energies, 2 runs (2 atoms, 9×9×9 k-mesh): 2 s (bands at 13 k-points) and 5 s (bands at 133 k-points) on 4 vCPUs (AMD EPYC).", "Together these used 2.3 vCPU-minutes."]}}